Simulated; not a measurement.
{"formula": "LaSCl", "space_group": "P4/nmm", "property": "spin–orbit splittings at the band edges", "method": {"name": "r²SCAN with spin–orbit coupling", "program": "dft", "known_error": "In our tests on 11 semiconductors with no atom heavier than tellurium, r²SCAN's split-off energies were typically 5% under the measured ones (in Carrier and Wei, arXiv:cond-mat/0403409), while its gaps are usually too narrow, and its spin splittings have had only one test against measurement (Sakano et al., arXiv:1205.3005)."}, "notes": ["The bands, and so the gap, were made self-consistent with spin–orbit coupling, with no atom moved.", "The crystal has an inversion, which with time reversal keeps every level twofold, so no band's spins are split.", "Coordinates of k are in the reciprocal axes of the conventional cell.", "The remaining notes are on the crystal's structure and ground state.", "The gap in r²SCAN+rVV10 is typically 20 to 30% too narrow, by our tests."], "structure": {"origin_choice": 2, "cell": {"a": 4.85, "c": 6.892}, "sites": [["La", "2c", 0.25, 0.25, 0.2163], ["S", "2a", 0.75, 0.25, 0], ["Cl", "2b", 0.75, 0.25, 0.5]], "relaxed_in": "r²SCAN+rVV10", "starting_structure": "a calculated one from the Materials Project"}, "values": {"r²SCAN_gap_without_the_coupling_eV": 3.19, "r²SCAN_gap_with_the_coupling_eV": 3.19, "valence_top_at": "near k = (0.21, 0.21, 0.5)", "conduction_bottom_at": "Γ", "valence_spin_splitting_meV": 0, "valence_spin_splitting_coefficient_α_eV_Å": 0, "conduction_spin_splitting_meV": 0, "conduction_spin_splitting_coefficient_α_eV_Å": 0}, "ground_state": {"method": "r²SCAN+rVV10", "program": "dft", "energy_above_hull_meV_per_atom": 29, "magnetic_order": "none"}, "notes_on_the_results": {"notes": ["Without the coupling, neither edge is a threefold level that lies clear of the other bands, so no split-off energy is given.", "The remaining notes are on the crystal's structure and ground state.", "The crystal's relaxation began in space group Pbcm with 72 atoms in the primitive cell, and ended within 0.03 Å of the higher symmetry of space group P4/nmm.", "Another structure of this formula, one built by analogy with a form of DySCl, in space group P2_1/c, lies 18 meV per atom below the crystal."]}, "run_times": {"this_property": ["r²SCAN single point, 2 runs (6 atoms): 7 s (64 k-points) and 9 s (256 k-points) on 4 vCPUs (Intel Xeon).", "r²SCAN single point with band energies, 3 runs (6 atoms, 64 k-points): from 7 s (bands at 26 k-points) to 8 s (bands at 43 k-points) on 4 vCPUs (Intel Xeon), summing to 22 s.", "r²SCAN+SOC single point with band energies (6 atoms, 64 k-points, with a search for the band edges over many further k-points): 11 s on 16 vCPUs (Intel Xeon).", "Together these used 5.5 vCPU-minutes."]}}